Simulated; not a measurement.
{"formula": "Lu2Rh2O7", "space_group": "Fd-3m", "property": "optical response and colour of a metal", "method": {"name": "r²SCAN", "program": "dft", "known_error": "In our tests on 21 metals, its reflectance near 633 nm missed the measured one by 4 percentage points in the median, but by 19 to 28 in copper, TiN and AuAl₂, and in an earlier test by 38 in VN."}, "notes": ["The spectrum is that of independent particles, without local fields or spin–orbit coupling. The free electrons' damping isn't calculated, but taken as 0.1 eV. The transitions between bands are smeared by 0.1 eV, and their lifetimes, which would smooth peaks and dips, are left out.", "A reflectance is a flat surface's at normal incidence, and the colour is that of its mirror reflection in daylight. They and ε are means over polarisations. The film is free-standing and has that mean ε, and the sunlight is AM1.5G. The sphere is far smaller than the wavelength, and a value for a range is a mean over photon energy.", "These are the figures of the magnetic order that is given, and can change much with that order. The plasma energy and colour can be far off if the moments are false.", "The lowest plasmon is taken as the first energy at which ε₁ rises through zero with an ε₂ under 2, or under 5 if that zero is sharp. The strongest peak of energy loss can lie far higher. Over 8 eV ε₁ often grazes zero, so the plasmon can be many eV wide, and another zero could have counted. Its energy hasn't been tested against measurement.", "The remaining notes are on the crystal's structure and ground state.", "Without a U, r²SCAN can turn an insulating oxide or halide with moments into a metal.", "r²SCAN can give a metal moments that are too large, or that the real one lacks, and can choose the wrong order."], "caution": "The crystal's structure or ground state is in some doubt; see the notes after the results.", "structure": {"origin_choice": 2, "cell": {"a": 10.015}, "sites": [["Lu", "16c", 0, 0, 0], ["Rh", "16d", 0.5, 0.5, 0.5], ["O", "8a", 0.125, 0.125, 0.125], ["O", "48f", 0.4119, 0.125, 0.125]], "relaxed_in": "r²SCAN", "starting_structure": "a guess, made by putting other elements into another crystal's structure, and relaxing or resizing it with learned potentials"}, "values": {"unscreened_plasma_energy_of_free_electrons_eV": 1.55, "lowest_plasmon_eV": 12.37, "interband_onset_eV": null, "reflectance_percent": {"450 nm": 25, "550 nm": 20, "633 nm": 18, "650 nm": 17}, "permittivity_at_633_nm": {"ε1": 5.9, "ε2": 0.67}, "interband_ε2": {"0.5 eV": 19, "0.75 eV": 6.9, "1 eV": 2.9, "1.25 eV": 1.9, "1.5 eV": 0.6, "2 eV": 0.7, "3 eV": 2.1, "5 eV": 5.8}, "colour_CIELAB": {"L*": 52, "a*": 0, "b*": -8, "C*": 8}, "sunlight_absorbed_by_an_opaque_piece_percent": 77, "daylight_through_a_10_nm_film_percent": 84, "absorption_of_a_small_sphere_in_water_um2_per_um3": {"400 to 700 nm": 2.2, "700 to 1350 nm": 8.4}, "mean_interband_ε2_from_800_to_2500_nm": 4.9}, "ground_state": {"method": "r²SCAN", "program": "dft", "energy_above_hull_meV_per_atom": 0, "magnetic_order": "ferromagnetic"}, "notes_on_the_results": {"notes": ["The mean ε₁ first rises through zero at 1.08 eV, but with an ε₂ of 2.5 that is too damped to count as a plasmon. With such a loss a zero counts only if its width is under a fifth of its energy, and this one's width is 0.34 eV. The lowest zero that is sharp, or has little loss, is the plasmon at 12.37 eV.", "Up to 8 eV, the mean ε₂ of the transitions between bands has a local peak of 9.2 at 3.8 eV. It is already over 1 at 0.3 eV, the lowest energy that is looked at, so no onset is given. But it falls under 1 higher up. Counting only energies below 5 eV, it stays there longest from 1.44 eV, and that stretch ends at 2.43 eV. A clear window, in which it stays under 1 just above the plasmon, is looked for only where the plasmon lies under 5 eV.", "Between 0.5 and 5 eV, a small sphere of it in water absorbs with its most prominent peak at 0.97 eV, where its cross-section for each volume is 24 μm² per μm³ and ε is −1.8 + 3.6i. By 5 eV that cross-section has risen further, to 41. The sphere's plasmon needs ε₁ near −3.5 and a small ε₂.", "The remaining notes are on the crystal's structure and ground state.", "The Rh ions lie on a symmetry axis and, by a rough count from the net moment, may have their d level partly filled, and no run started from a Jahn–Teller distortion that alternates from ion to ion. So r²SCAN could have missed a gap that needs such a distortion, or an order of the orbitals or charges.", "The ground state leaves out spin–orbit coupling, which is strong on Rh, and can change or remove the moments, and with them the order and any gap."]}, "run_times": {"this_property": ["r²SCAN single point with independent-particle optics (22 atoms, 8×8×8 k-mesh, 250 bands, k·p interpolation between the k-points, spin-polarised): 2.5 min on 16 vCPUs (Intel Xeon)."]}}